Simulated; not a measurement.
{"formula": "BaAu6Al", "space_group": "P4/mmm", "property": "Mössbauer parameters", "of": {"nucleus": "197Au"}, "method": {"name": "r²SCAN", "program": "dft", "known_error": "Those of linear gold(I) were 11 to 38% too small, and those of square-planar gold(III) up to 1.9 mm/s off, most of all where the measured one is near zero."}, "notes": ["Spin–orbit coupling is left out, which can move the gradients at and beside Au. In our tests it moved some heavy elements' by next to nothing, and Bi's in Bi₂Se₃ by over half.", "The line was fitted to shifts from −1.47 to +2.45 mm/s, so one outside that range may be further off."], "caution": "The crystal's structure or ground state is in some doubt; see the notes after the results.", "values": {"sites": {"Au1": {"isomer_shift_mm_per_s": null, "quadrupole_splitting_mm_per_s": -3.26, "Vzz_1e21_V_per_m2": -30.8, "asymmetry": 0, "Vzz_axis": "along c (towards a neighbouring Au)"}, "Au2": {"isomer_shift_mm_per_s": null, "quadrupole_splitting_mm_per_s": -0.71, "Vzz_1e21_V_per_m2": -6.44, "asymmetry": 0.44, "Vzz_axis": "at right angles to c"}}}, "structure": {"cell": {"a": 4.303, "c": 9.416}, "sites": [["Ba", "1a", 0, 0, 0], ["Au", "2h", 0.5, 0.5, 0.1443], ["Au", "4i", 0, 0.5, 0.3438], ["Al", "1b", 0, 0, 0.5]], "relaxed_in": "r²SCAN", "starting_structure": "a calculated one from the Alexandria database"}, "ground_state": {"method": "r²SCAN", "program": "dft", "energy_above_hull_meV_per_atom": 87, "magnetic_order": "none"}, "notes_on_the_results": {"notes": ["The parameters are for atoms at rest. Velocities are for the γ ray of 77.3 keV. The splitting has the sign of eQVzz, for the ground level's tabulated quadrupole moment Q of +547 mb (Stone, IAEA, INDC(NDS)-0833, 2021). A site's number counts its element's sites in the structure's order.", "At Au1 the isomer shift comes out as +3.97 mm/s.", "At Au2 the isomer shift comes out as +2.45 mm/s.", "By Löwdin's projections in the DFT code, Au1's d orbitals hold 9.73 electrons, and dxy + dx²−y² − (dxz + dyz)/2 − dz² is +0.01, with z along the axis of Vzz; Au2's d orbitals hold 9.72 electrons, and dxy + dx²−y² − (dxz + dyz)/2 − dz² is −0.07, with z along the axis of Vzz. These counts move charge from anions to cations, so they compare only between sites with like neighbours, and to about 0.03 electron. A positive imbalance makes Vzz more positive, but uneven p orbitals, which aren't counted, often outweigh it.", "The isomer shift is against a source in Pt, from the density at the nucleus by a straight line that is fitted to the measured shifts of 12 sites. It misses those by nearly a fifth of their range, so the shift isn't given as a value.", "The remaining notes are on the crystal's structure and ground state.", "Another structure of this formula, one from Alexandria in space group R-3m, lies 36 meV per atom below the crystal."]}, "run_times": {"this_property": ["r²SCAN single point with electric field gradients (8 atoms, 2,352 k-points): 40 s on 4 vCPUs (Intel Xeon).", "r²SCAN single point with electric field gradients on a coarser k-mesh as a check (8 atoms, 1,152 k-points): 38 s on 4 vCPUs (Intel Xeon).", "r²SCAN single point (8 atoms, 512 k-points): 41 s on 4 vCPUs (Intel Xeon).", "Together these used 7.9 vCPU-minutes."]}}